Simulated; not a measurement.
{"formula": "BaBiCuTe3", "space_group": "P2_1/m", "property": "band gap", "method": {"name": "HSE06, without phonons or spin–orbit coupling, but for the values that name the coupling", "program": "dft", "known_error": "In our tests on 56 compounds of Tl, Pb or Bi, HSE06 without spin–orbit coupling missed the measured gap by 0.5 eV on average, and was usually too wide."}, "notes": ["The change that spin–orbit coupling makes to the gap is from HSE06 made self-consistent with it.", "The gap with the coupling is the one to compare with measurement.", "In our tests on 16 gaps under 4 eV, HSE06 with the coupling was 0.2 eV narrower than measured on average, and it can be 1 eV narrower in an ionic crystal.", "Coordinates of k are in the reciprocal axes of the conventional cell.", "The remaining notes are on the crystal's structure and ground state.", "The ground state's two gaps alone don't show whether spin–orbit coupling has inverted the bands."], "caution": "Some of these results are doubtful; see the notes after them.", "structure": {"cell": {"a": 9.547, "b": 4.433, "c": 9.699, "beta": 103.61}, "sites": [["Ba", "2e", 0.1769, 0.25, 0.2478], ["Bi", "2e", 0.6645, 0.25, 0.1499], ["Cu", "2e", 0.0662, 0.25, 0.5709], ["Te", "2e", 0.1113, 0.25, 0.8649], ["Te", "2e", 0.5574, 0.25, 0.8187], ["Te", "2e", 0.7875, 0.25, 0.4751]], "relaxed_in": "r²SCAN+rVV10", "starting_structure": "a calculated one from the Alexandria database"}, "values": {"band_gap_eV": 1.22, "gap_type": "indirect", "valence_top_at": "zone-boundary point k = (0, 0, 0.5)", "conduction_bottom_at": "zone-boundary point k = (0.5, 0, 0)", "least_direct_gap_eV": 1.28, "least_direct_gap_at": "zone-boundary point k = (0.5, 0, 0)", "band_gap_with_spin_orbit_eV": 0.46, "least_direct_gap_with_spin_orbit_eV": 0.49}, "ground_state": {"method": "r²SCAN+rVV10", "program": "dft", "energy_above_hull_meV_per_atom": 31, "band_gap_eV": 0.73, "band_gap_with_spin_orbit_eV": 0.08, "magnetic_order": "none"}, "notes_on_the_results": {"notes": ["In so narrow a gap the coupling may have inverted the bands, which this calculation doesn't check."]}, "run_times": {"this_property": ["HSE06 single point with band energies (12 atoms, 48 k-points, bands at 2 k-points): 32 s on 32 vCPUs (AMD EPYC).", "HSE06 single point with band energies, 2 runs (12 atoms): 35 s (12 k-points, bands at 3 k-points) and 39 s (30 k-points, bands at 2 k-points) on 16 vCPUs (AMD EPYC).", "HSE06 single point (12 atoms, 48 k-points): 75 s on 32 vCPUs (AMD EPYC).", "HSE06 single point (12 atoms, 30 k-points): 2.2 min on 16 vCPUs (AMD EPYC).", "HSE06+SOC single point with band energies, 2 runs (12 atoms, 30 k-points): 6.3 min (bands at 2 k-points) and 6.9 min (bands at 7 k-points) on 16 vCPUs (AMD EPYC).", "Together these used 5.4 vCPU-hours."]}}